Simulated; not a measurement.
{"formula": "Ni4ZnGa", "space_group": "C2/m", "property": "Bader charges", "method": {"name": "r²SCAN, with Bader's analysis of the density", "program": "our DFT code", "known_error": "In our tests on over 100 crystals, our DFT code's and VASP's mean charges of an element differed by 0.01 e in the median, and by about 0.3 e at most, in perchlorates, where our DFT code's match a calculation with all the electrons."}, "notes": ["A Bader charge is not an oxidation state: in a salt it's usually smaller, and in an alloy it also counts how the atoms share the space.", "Our own script averages the atoms' charges, and gives any maximum of the density on a bond between two like atoms of a non-metal or metalloid to those atoms.", "Electrons between the atoms, as in an electride, count as an atom's unless the density has a maximum there."], "values": {"mean_charges_e": {"Ni": -0.15, "Zn": 0.27, "Ga": 0.35}, "mean_basin_volumes_Å3": {"Ni": 11.4, "Zn": 10.9, "Ga": 11.3}}, "structure": {"cell": {"a": 8.375, "b": 2.596, "c": 6.806, "beta": 113.93}, "sites": [["Ni", "4i", 0.3319, 0, 0.1678], ["Ni", "4i", 0.3353, 0, 0.6657], ["Zn", "2a", 0, 0, 0], ["Ga", "2c", 0, 0, 0.5]], "relaxed_in": "r²SCAN", "starting_structure": "a calculated one from the Alexandria database"}, "ground_state": {"method": "r²SCAN", "program": "our DFT code", "energy_above_hull_meV_per_atom": 86, "magnetic_order": "none"}, "run_times": {"this_property": ["Our DFT code, r²SCAN single point with Bader charges (6 atoms, 1,458 k-points): 66 s on 4 vCPUs (Intel Xeon)."]}}